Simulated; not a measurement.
{"formula": "Mn3WO6", "space_group": "R-3", "property": "magnetic ground state among collinear orders", "method": {"name": "r²SCAN+U (U = 1.7 eV on Mn and 3 eV on W)", "program": "dft", "known_error": "On oxides and halides with a U in our tests, it told rightly whether a magnet has a net moment or is an antiferromagnet in 158 of 184, missed measured ordered moments by 0.3 μB on average, and gave an order to 10 of 11 that really have none."}, "notes": ["The moments are spins alone, and a site's is that within a sphere whose radius is about 0.4 of its atom's shortest bond.", "A label such as O1 counts that element's sites, in the structure's order.", "The values with spin–orbit coupling rest on a further run, with no atom moved and the spins started along c. All the others leave it out.", "In our tests on oxides of divalent Mn or Ni, the gap in r²SCAN with a U was mostly too narrow, by up to 1.8 eV.", "With spin–orbit coupling a gap in r²SCAN+U is usually too narrow, so it needn't be nearer the real one than the gap without."], "caution": "Some of these results are doubtful; see the notes after them.", "structure": {"cell": {"a": 8.892, "c": 10.504}, "sites": [["Mn", "18f", 0.0389, 0.2683, 0.2109], ["W", "3a", 0, 0, 0], ["W", "3b", 0, 0, 0.5], ["O", "18f", 0.0193, 0.1817, 0.8897], ["O", "18f", 0.0265, 0.1932, 0.3999]], "relaxed_in": "r²SCAN+U (U = 1.7 eV on Mn and 3 eV on W)", "starting_structure": "a measured one from the Crystallography Open Database"}, "values": {"magnetic_order": "antiferromagnetic", "kind_of_order_is_decided_in_this_method": true, "net_moment_μB_per_formula_unit": 0.0, "site_moments_μB": {"Mn": [4.14, -4.14], "O1": 0.0}, "with_spin_orbit": {"sizes_of_spin_moments_μB": {"Mn": 4.14}}, "without_it_on_the_same_k_points": {"sizes_of_spin_moments_μB": {"Mn": 4.14}}, "list_of_orders": [{"order": "the ground state's order (spins opposed in 1/3 of the Mn–Mn pairs at 3.24 Å, 2/3 at 3.30 Å and 2/3 at 3.32 Å)", "energy_meV_per_magnetic_atom": -13.1}, {"order": "spins opposed in 2/3 of the Mn–Mn pairs at 3.24 Å, 1/3 at 3.30 Å and 1/3 at 3.32 Å", "energy_meV_per_magnetic_atom": -13.0}, {"order": "spins opposed in none of the Mn–Mn pairs at 3.24 Å, none at 3.30 Å and 2/3 at 3.32 Å", "energy_meV_per_magnetic_atom": -12.5}, {"order": "spins opposed in 1/3 of the Mn–Mn pairs at 3.24 Å, 1/3 at 3.30 Å and 2/3 at 3.32 Å", "energy_meV_per_magnetic_atom": -11.4}, {"order": "spins opposed in all of the Mn–Mn pairs at 3.24 Å, all at 3.30 Å and 1/3 at 3.32 Å", "energy_meV_per_magnetic_atom": -9.2}, {"order": "parallel spins", "energy_meV_per_magnetic_atom": 0}]}, "ground_state": {"method": "r²SCAN+U", "program": "dft", "energy_above_hull_meV_per_atom": 14}, "notes_on_the_results": {"notes": ["By their coarse meshes of k-points, the list's energies can be several meV off.", "Spins are opposed in 1/3 of the Mn–Mn pairs at 3.24 Å and in 2/3 at 3.30 Å.", "This is the lowest state found from 14 collinear starts. The list's distances and energies, per Mn, are from rougher runs with fewer k-points, on the structure relaxed from parallel spins. With the full k-points, and relaxed only where that promised a gain, this state lies 13.1 meV per Mn below parallel spins. The list leaves out further states, from −10.4 up.", "The ground state's band edges weren't searched for again with spin–orbit coupling, so its gap with that may be too wide."]}}